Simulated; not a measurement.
{"formula": "Ag4P2S7", "space_group": "C2/c", "property": "surface energy and band edges", "of": {"face": "(1 1 -1)", "termination": "Ag, with S at 0.25 Å beneath it as cut"}, "method": {"name": "r²SCAN on a slab, with HSE06 for the band edges that are marked so", "program": "dft", "known_error": "In our tests on ten faces, ionisation energies were on average 0.4 eV off in HSE06 and 0.8 in r²SCAN, and up to 1.1 and 1.7 too low (MgO), and seven faces' affinities 0.3 and 0.4 eV off on average, and up to 0.9 and 1.2; the surface energy is untested."}, "notes": ["The cut breaks 7.9 Ag–S (2.54 to 2.90 Å) bonds per nm², besides 2.0 Ag–S (3.37 Å) and 1.0 Ag–Ag (3.30 Å) contacts, for the two new faces together.", "The slab is bare and stoichiometric. A learned potential (PET-OMat) chose its cut and starting positions, from which r²SCAN relaxed it, with its middle held. A reconstruction may have been missed.", "The remaining notes are on the crystal's structure and ground state.", "r²SCAN puts Cu's and Ag's filled d levels too high, so such a compound's gap is typically 0.6 to 1.1 eV too narrow, and can close."], "structure": {"cell": {"a": 10.881, "b": 6.547, "c": 16.333, "beta": 106.73}, "sites": [["Ag", "8f", 0.0394, 0.2153, 0.0538], ["Ag", "8f", 0.2421, 0.2084, 0.662], ["P", "8f", 0.1088, 0.1779, 0.8567], ["S", "4e", 0, -0.0024, 0.25], ["S", "8f", 0.0047, 0.3654, 0.5993], ["S", "8f", 0.1731, 0.064, 0.4359], ["S", "8f", 0.2439, 0.1786, 0.1766]], "relaxed_in": "r²SCAN", "starting_structure": "a measured one from the Crystallography Open Database", "slab": {"atoms": 78, "thickness_A": 16.5, "surface_cell": {"a": 6.35, "b": 16.0, "gamma": 86.2}}}, "values": {"surface_energy_J_per_m2": 0.24, "ionisation_energy_eV": 5.54, "electron_affinity_eV": 3.35, "ionisation_energy_hse06_eV": 5.98, "electron_affinity_hse06_eV": 3.07, "gap_at_face_eV": 2.19, "tensile_surface_stress_averaged_over_directions_N_per_m": -0.4, "outer_atoms_move_out_from_slab_middle_A": {"Ag": -0.7}}, "ground_state": {"method": "r²SCAN", "program": "dft", "energy_above_hull_meV_per_atom": 0, "magnetic_order": "none"}, "run_times": {"this_property": ["The learned potential PET-OMat, first guess at the structure, which DFT may not use (26 atoms): 9 s on 4 vCPUs (AMD EPYC).", "The learned potential PET-OMat, screening and relaxations of candidate slabs, 3 runs (at most 128 atoms): from 1.9 min (1 face) to 8.9 min (17 faces) on 16 vCPUs, summing to 14 min.", "r²SCAN relaxation in a fixed cell, 6 runs (cell with vacuum): from 16 s (26 atoms, 9 k-points, 7 steps) to 92 s (78 atoms, 6 k-points, 8 steps) on 16 vCPUs (AMD EPYC), summing to 4.8 min.", "r²SCAN single point, 10 runs: from 9 s (26 atoms, 40 k-points) to 68 s (78 atoms, 8 k-points, cell with vacuum) on 16 vCPUs (AMD EPYC), summing to 4.1 min.", "r²SCAN single point, 2 runs (26 atoms): 17 s (4 k-points, cell with vacuum) and 26 s (32 k-points) on 4 vCPUs (AMD EPYC).", "r²SCAN single point with band energies, 3 runs (cell with vacuum): from 38 s (52 atoms, 16 k-points, bands at 20 k-points) to 1.9 min (78 atoms, 8 k-points, bands at 17 k-points) on 16 vCPUs (AMD EPYC), summing to 4.2 min.", "r²SCAN single point with band energies (26 atoms, 15 k-points, bands at 1 k-point): 13 s on 4 vCPUs (AMD EPYC).", "HSE06 single point with band energies (26 atoms, 15 k-points, bands at 2 k-points): 36 s on 16 vCPUs (AMD EPYC).", "HSE06 single point, 3 runs (cell with vacuum): from 37 s (26 atoms, 4 k-points) to 56 s (52 atoms, 2 k-points) on 16 vCPUs (AMD EPYC), summing to 2.2 min.", "Together these used 8.1 vCPU-hours.", "These runs were for 3 cuts of its faces together."]}}